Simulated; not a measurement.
{"formula": "NiC8H12S4", "space_group": "P-1", "property": "electric field gradients and quadrupole couplings", "method": {"name": "r²SCAN+rVV10", "program": "our DFT code", "known_error": "In our tests on 74 crystals, 83 quadrupole couplings of various elements lay typically 10% from the measured ones, and within 25% four times in five, though small ones can be far off."}, "notes": ["The gradients are for atoms at rest. Vzz is the tensor's principal value of largest size. A coupling is the size of eQVzz/h, for the isotope's tabulated quadrupole moment Q (Stone, IAEA, INDC(NDS)-0833, 2021). A site's number counts its element's sites in the structure's order.", "The gradient at Ni is less sure than the known error says. In our repeats of gradients over 0.3 × 10²¹ V/m² that passed our other checks, our DFT code's and VASP's sizes differed by over a quarter at 17 of 48 sites of Ni and 12 of 44 of Ir, against 4% of all others.", "Our tests had no ²H. Where water or a CH₃, NH₃ or NH₄ group turns, a measured coupling is an average, and can be far smaller."], "caution": "Some of these results are doubtful; see the notes after them.", "values": {"sites": {"Ni": {"Vzz_1e21_V_per_m2": 8.32, "asymmetry": 0.75, "isotope": "61Ni", "quadrupole_coupling_size_MHz": 32.6, "highest_NQR_line_MHz": 17.7}, "C1": {"Vzz_1e21_V_per_m2": -2.15, "asymmetry": 0.94}, "C2": {"Vzz_1e21_V_per_m2": -2.17, "asymmetry": 0.94}, "C3": {"Vzz_1e21_V_per_m2": 1.07, "asymmetry": 0.39}, "C4": {"Vzz_1e21_V_per_m2": 1.05, "asymmetry": 0.3}, "H1": {"Vzz_1e21_V_per_m2": 2.71, "asymmetry": 0.03, "isotope": "2H", "quadrupole_coupling_size_MHz": 0.187, "highest_NQR_line_MHz": 0.142}, "H2": {"Vzz_1e21_V_per_m2": 2.71, "asymmetry": 0.03, "isotope": "2H", "quadrupole_coupling_size_MHz": 0.187, "highest_NQR_line_MHz": 0.142}, "H3": {"Vzz_1e21_V_per_m2": 2.72, "asymmetry": 0.03, "isotope": "2H", "quadrupole_coupling_size_MHz": 0.188, "highest_NQR_line_MHz": 0.142}, "H4": {"Vzz_1e21_V_per_m2": 2.72, "asymmetry": 0.03, "isotope": "2H", "quadrupole_coupling_size_MHz": 0.188, "highest_NQR_line_MHz": 0.142}, "H5": {"Vzz_1e21_V_per_m2": 2.78, "asymmetry": 0.04, "isotope": "2H", "quadrupole_coupling_size_MHz": 0.192, "highest_NQR_line_MHz": 0.146}, "H6": {"Vzz_1e21_V_per_m2": 2.82, "asymmetry": 0.05, "isotope": "2H", "quadrupole_coupling_size_MHz": 0.195, "highest_NQR_line_MHz": 0.148}, "S1": {"Vzz_1e21_V_per_m2": 11.7, "asymmetry": 0.66, "Vzz_axis": "at 16° to its shortest bond (to C)", "isotope": "33S", "quadrupole_coupling_size_MHz": 19.7, "highest_NQR_line_MHz": 10.5}, "S2": {"Vzz_1e21_V_per_m2": 11.7, "asymmetry": 0.67, "Vzz_axis": "at 16° to its shortest bond (to C)", "isotope": "33S", "quadrupole_coupling_size_MHz": 19.6, "highest_NQR_line_MHz": 10.5}}}, "structure": {"cell": {"a": 6.93, "b": 7.078, "c": 7.271, "alpha": 115.79, "beta": 117.19, "gamma": 93}, "sites": [["Ni", "1a", 0, 0, 0], ["C", "2i", 0.108, 0.2447, 0.7846], ["C", "2i", 0.1121, 0.7536, 0.2725], ["C", "2i", 0.2315, 0.3469, 0.7113], ["C", "2i", 0.2371, 0.647, 0.408], ["H", "2i", 0.1336, 0.2718, 0.5146], ["H", "2i", 0.1375, 0.4735, 0.3136], ["H", "2i", 0.2526, 0.524, 0.7914], ["H", "2i", 0.2632, 0.7297, 0.5884], ["H", "2i", 0.3995, 0.3248, 0.767], ["H", "2i", 0.4038, 0.6539, 0.429], ["S", "2i", 0.2403, 0.1227, 0.9431], ["S", "2i", 0.2418, 0.8786, 0.1864]], "relaxed_in": "r²SCAN+rVV10", "starting_structure": "a measured one from the Crystallography Open Database"}, "ground_state": {"method": "r²SCAN+rVV10", "program": "our DFT code", "energy_above_hull_meV_per_atom": 99, "magnetic_order": "none"}, "notes_on_the_results": {"notes": ["By Löwdin's projections, S1's p orbital along the axis of Vzz holds 1.11 electrons, and the two across it 1.58 each on average; S2's p orbital along the axis of Vzz holds 1.11 electrons, and the two across it 1.58 each on average. These counts move charge from anions to cations, so they compare only between sites with like neighbours, and to about 0.03 electron. In our tests such counts followed large changes of a gradient, but not always those of about 10%.", "Where the asymmetry is near 1, Vzz's sign and axis say little.", "The remaining notes are on the crystal's structure and ground state.", "Its volume ends 6% smaller than in the measured structure from which it began. The calculation leaves out thermal and zero-point expansion.", "In r²SCAN+rVV10, a gap as narrow as this crystal's is often half the real one, or less."]}, "run_times": {"this_property": ["Our DFT code, r²SCAN+rVV10 single point with electric field gradients (25 atoms, 150 k-points): 13 s on 16 vCPUs (AMD EPYC).", "Our DFT code, r²SCAN+rVV10 single point (25 atoms, 150 k-points): 18 s on 16 vCPUs (AMD EPYC).", "Together these used 8.3 vCPU-minutes."]}}